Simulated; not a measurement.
{"formula": "Mg4NiCu", "space_group": "P6_222", "property": "relaxed structure and formation energy", "method": {"name": "r²SCAN", "program": "dft", "known_error": "On alloys and other crystals with few anions or none in our tests, it missed measured formation enthalpies by 0.05 eV per atom and volumes by 1.5% on average. Its competing phases and elements may have used any of our builds. Put on one zero, their energies agreed within 0.13 meV per atom in nine of ten, but about one magnetic run in fifty ended in another state."}, "notes": ["A learned potential took the relaxation's first steps, and DFT finished it. No distortion of lower symmetry was looked for, except any that an order of spins or orbitals brings, so the crystal may be unstable against one.", "The hull is built from a list of measured and predicted phases of these elements, in the same method. Most of those were relaxed by a learned potential and then loosely by DFT, which in a few left the potential's cell as it was.", "In our tests the cohesive energies of 22 transition metals missed by 0.4 eV per atom on average, and a compound carries its elements' errors in proportion.", "The states at the Fermi level are averaged over about 0.1 eV.", "A label such as Mg1 counts that element's sites, in the structure's order.", "The formation energy is relative to hcp Mg, ferromagnetic fcc Ni and fcc Cu.", "Our list of phases has no other structure of this formula, so none was compared.", "The relaxed crystal is itself among the listed phases, one from the Materials Project."], "structure": {"cell": {"a": 5.169, "c": 13.377}, "sites": [["Mg", "6f", 0.5, 0, 0.114], ["Mg", "6i", 0.1616, 0.3232, 0], ["Ni", "3b", 0, 0, 0.5], ["Cu", "3d", 0.5, 0, 0.5]], "relaxed_in": "r²SCAN", "before_relaxation": {"source": "a calculated one from the Materials Project", "space_group": "P6_222", "cell": {"a": 5.165, "c": 13.359}, "sites": [["Mg", "6f", 0.5, 0, 0.1147], ["Mg", "6i", 0.1613, 0.3226, 0], ["Ni", "3b", 0, 0, 0.5], ["Cu", "3d", 0.5, 0, 0.5]]}}, "values": {"formation_energy_eV_per_atom": -0.114, "energy_above_hull_meV_per_atom": 0, "cohesive_energy_eV_per_atom": 2.68, "band_gap_eV": 0.0, "states_at_fermi_level_per_eV_per_atom": 0.38, "unenhanced_sommerfeld_coefficient_mJ_per_K2_per_mol_of_atoms": 0.9, "density_g_per_cm3": 3.53, "volume_Å3_per_atom": 17.2, "magnetic_order": "none", "dimensions_of_bonding": 3, "is_polar": false, "nearest_neighbours_Å": {"Ni–Cu": 2.58, "Mg–Ni": 2.66}, "neighbours": {"Mg1": "2 Ni at 2.68 Å, 2 Cu at 2.68 Å and 11 Mg at 2.94 to 3.39 Å", "Mg2": "2 Ni at 2.66 Å, 2 Cu at 2.70 Å and 11 Mg at 2.89 to 3.39 Å", "Ni": "2 Cu at 2.58 Å and 8 Mg (4 at 2.66 and 4 at 2.68 Å)", "Cu": "2 Ni at 2.58 Å and 8 Mg (4 at 2.68 and 4 at 2.70 Å)"}, "lowest_mixture_of_other_formulas": [{"formula": "Mg2Cu", "space_group": "Fddd", "share_of_atoms": 0.5, "formation_energy_eV_per_atom": -0.095, "structure_is_from": "the Materials Project"}, {"formula": "Mg2Ni", "space_group": "P6_222", "share_of_atoms": 0.5, "formation_energy_eV_per_atom": -0.123, "structure_is_from": "the Materials Project"}], "energy_above_that_mixture_meV_per_atom": -5}, "notes_on_the_results": {"notes": ["No lower state came from starting with parallel or opposed spins."]}, "run_times": {"relaxation_and_ground_state": ["The learned potential PET-OMat, first guess at the structure, which DFT may not use (18 atoms): 7 s on 4 vCPUs (Intel Xeon).", "r²SCAN single point, 3 runs (spin-polarised): from 11 s (18 atoms, 50 k-points) to 1.9 min (36 atoms, 72 k-points, light settings) on 16 vCPUs, summing to 3.4 min.", "r²SCAN single point, 10 runs: from 14 s (18 atoms, 192 k-points, light settings) to 2.6 min (36 atoms, 98 k-points, spin-polarised, light settings) on 4 vCPUs, summing to 9.3 min.", "r²SCAN single point (36 atoms, 72 k-points, spin-polarised, light settings): 5 s on one H100 GPU.", "r²SCAN relaxation (18 atoms, 147 k-points, 4 steps): 37 s on 4 vCPUs (Intel Xeon 6975P-C).", "r²SCAN single point with band energies (18 atoms, 192 k-points, bands at 87 k-points): 50 s on 4 vCPUs (Intel Xeon 6975P-C).", "Together these used 99 vCPU-minutes and 5 s of an H100."]}}